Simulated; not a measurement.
{"property": "capture of carriers at a defect's level", "host": "4H-SiC", "formula": "SiC", "space_group": "P6_3mc", "defect": "an interstitial O", "symbol": "O_i", "level": "(-1/-2)", "method": "Every value is calculated by DFT, and not measured, in our plane-wave PAW DFT code. Each is under its method's name: the screened hybrid HSE06; DD-r²SCAN, which is r²SCAN with a share of 1/ε∞ = 0.151 of unscreened exact exchange; the middle-range hybrid HISS; or plain r²SCAN, whose gap is too narrow. The cell has 160 sites, on r²SCAN's lattice, with a shifted 2×2×2 k-mesh and smooth cutoffs centred on 510 eV (HSE06 and HISS) and 540 eV (DD-r²SCAN and r²SCAN). Each charge's start came from a search of many sites, shapes and spins in r²SCAN and HSE06, on an earlier build. HSE06 relaxed those starts. To find two states that a downhill path joins, one charge's structure is then given the other charge and relaxed. Each method relaxed both states at those spins, and followed each along the line through the minima, with closed shells kept unpolarised. Lower electronic states were searched for at both minima's structures, and not at the other points. The points take a looser SCF tolerance than the default, which moved a test's energy by under 0.2 meV. Where the carrier leaves its orbital on the defect, the difference of the two curves is extended as a straight line. Levels have Kumagai and Oba's correction (Phys. Rev. B 89, 195205), and count from that method's own band edges. The ions beyond the cell are added, as a second vibration that a point charge displaces, to the relaxation energies, Huang–Rhys factors, light, barriers and cross-sections. Cross-sections follow Alkauskas, Yan and Van de Walle (Phys. Rev. B 90, 075202), on each method's anharmonic curves. All take HSE06's electron–phonon coupling with the bands within 26 meV of the edge, uncorrected for the cell's charge, and a point charge's Sommerfeld factor at HSE06's harmonic mean mass. That analysis is by our own code. There is no spin–orbit coupling, dispersion term, vibrational entropy or narrowing of the gap by vibrations.", "lab_check": {"result": "This kind missed most of the marks that were set before it was compared with measurements. Only its levels passed. The figures are HSE06's, mostly for Si, Ge and GaN, and no gate oxide or silicon nitride was checked.", "levels": "Passed in HSE06 and DD-r²SCAN, and missed in the other two. 55 of 57 were found, and missed by 0.13 eV on average (10% of the gap), and by up to 0.67. DD-r²SCAN's missed by 0.13, HISS's by 0.18 and r²SCAN's by 0.28. Differences within a host missed by 0.14 eV, which is 90% of their mean size, though those over 0.2 eV had the right sign in 93% of pairs. The only three in oxides (Ga₂O₃ and ZnO) were all about 0.4 eV too shallow (34 to 71% of their depth). HSE06's gaps of GaN and AlN are 8% too narrow, and the other hybrids' 5 to 16% too wide. Oxides' gaps may be further off.", "relaxation_energies": "Missed. 20 were too large by 0.17 eV on average (53% of the measured mean), as an offset and not a factor, and the other hybrids' were larger still. In GaN about 0.07 eV of that comes from how the measured ones are defined. Changes within a host were good to 28%, and those over 0.1 eV had the right sign in 96% of pairs. Ten phonon energies were 37% too low, largely as they leave out the ions beyond the cell.", "light": "Missed. All 16 energies were too low, by 0.45 eV on average (17%; DD-r²SCAN's missed by 12% and HISS's by 11%) and by up to 1.3 in ZnO, though changes over 0.2 eV within a host all had the right sign. Ten widths in GaN were within 11% on average, but their order was unreliable.", "cross_sections": "Missed badly. 30 of 44 got a value. The 16 that release under three times their relaxation energy were off by a median factor of 10, and by up to 10⁵. The other 14 were off by a median factor of about 6,000, and by up to 10¹⁰ or more, nearly all too low, as were all 7 at attractive centres.", "barriers": "Missed. The cross-sections' own had a value for only 11, which missed by 0.02 eV on average, or as much as their size. Of the 16 classical barriers on the curves, 8 were under 0.1 eV, and the rest were 0.12 to 2.3 eV. So a high barrier or a small cross-section here doesn't show that the real capture is slow."}, "known_error": "A random sample, of 69 levels of 25 defects, was repeated in HSE06 in a cell about twice as large, at one k-point. In gaps over 2 eV the levels moved by 0.3% of the gap on average, the relaxation energies by 1.5% of their mean and the barriers by 5% of theirs. In narrower gaps those were 1.3%, 7% and 27%, the last mostly in a few cases. Cross-sections typically moved under twofold, but at worst by over 10⁵ (in Ge). By the later, fuller set of those repeats, about one in nine distances between the minima, and one in seven Huang–Rhys factors, moved by 10% or more. Searching 26 crossings in all coordinates changed their barriers by about 20% of their mean, and lowered 5 by over 0.1 eV. In a small cell, VASP's HSE06 repeated 172 sums of the two relaxation energies to 0.3% of their mean in the wider gaps, and to 0.5% in the narrower. In one more it ended in another electronic state, and was 55% higher. A barrier that rests on an extended curve is rough. Searching 61 defects again, with three times the random moves, found a lower state at 7 of their 183 stable charges (4%).", "definitions": "Q is the mass-weighted distance along the straight line from the higher charge's minimum (x = 0) to the lower's (x = 1). A charge's relaxation energy is its energy at the other's structure above its own minimum. Its phonon energy is from the cell's curvature along Q about that minimum, and its Huang–Rhys factor counts the phonons in its relaxation. A barrier on the curves is the least classical energy at which the two states meet, with the carrier at its band's edge. Tunnelling or a crossing off the line can make a real activation energy far lower, and a repulsive centre's field adds to it. Marcus's is (released − λ)²/4λ, for the mean relaxation energy λ, where the two are within twofold. A capture is inverted if it releases more than the final charge's relaxation energy. Light's energies are vertical ones, between the level and that band's edge. They're given where they lie in the gap and both charges keep the carrier on the defect, and don't show that it glows. A width is at half height, for a Gaussian. It takes one vibration along the line for all those in the cell, and so is narrower than they would give wherever soft and stiff ones both take part. A cross-section is for direct capture by many phonons alone, into one final structure, and is the coefficient over √(3kT/m), with the density-of-states mass. It leaves out capture through excited or hydrogen-like states, other vibrations, Auger capture and light, so a real one can be far larger. The carrier is taken to be in its band, though many oxides trap holes by themselves. A host's atom between the sites, with an empty site beside it, has sometimes just swung aside by about 1 Å, with its bonds whole. A small v is a vacancy.", "notes_with_values_in_HSE06_unless_they_name_another_method": ["Some of these results are doubtful; see the notes after them."], "band_gap_eV": {"HSE06": 3.14, "DD-r²SCAN": 3.5, "HISS": 3.68, "r²SCAN": 2.61}, "level_above_valence_band_eV": {"HSE06": 0.9, "DD-r²SCAN": 1.03, "HISS": 1.14, "r²SCAN": 0.62}, "distance_between_the_minima_u½Å": {"HSE06": 1.45, "DD-r²SCAN": 1.46, "HISS": 2.46, "r²SCAN": 1.18}, "longest_move_of_an_atom_Å": {"HSE06": 0.21, "DD-r²SCAN": 0.22, "HISS": 0.34, "r²SCAN": 0.14}, "part_of_each_relaxation_energy_from_ions_beyond_the_cell_eV": 0.09, "states": [{"charge": -1, "net_spin_μB": 1, "structure_in_HSE06": "One O lies between the sites, with 4 Si at 1.74 to 1.94 Å and 1 C at 2.09 Å.", "relaxation_is_a_rough_one_from_an_extended_curve_in": "r²SCAN", "relaxation_energy_eV": {"HSE06": 0.51, "DD-r²SCAN": 0.52, "HISS": 0.73, "r²SCAN": 0.44}, "phonon_energy_meV": {"HSE06": 48, "DD-r²SCAN": 49, "HISS": 32, "r²SCAN": 45}, "Huang_Rhys_factor": {"HSE06": 9.5, "DD-r²SCAN": 9.6, "HISS": 21.0, "r²SCAN": 8.4}}, {"charge": -2, "net_spin_μB": 0, "structure_in_HSE06": "One O lies between the sites, with 4 Si at 1.77 to 1.79 Å and 3 C at 2.31 Å.", "relaxation_energy_eV": {"HSE06": 0.99, "DD-r²SCAN": 1.03, "HISS": 1.92, "r²SCAN": 0.68}, "phonon_energy_meV": {"HSE06": 61, "DD-r²SCAN": 62, "HISS": 65, "r²SCAN": 61}, "Huang_Rhys_factor": {"HSE06": 15.0, "DD-r²SCAN": 16.0, "HISS": 29.0, "r²SCAN": 11.0}}], "electron_capture": {"reaction": "O_i(-1) + e⁻ → O_i(-2)", "centre": "repulsive", "energy_released_eV": {"HSE06": 2.24, "DD-r²SCAN": 2.47, "HISS": 2.55, "r²SCAN": 1.99}, "barrier_on_the_curves_eV": {"HISS": 0.04}, "Marcus's_barrier_eV": {"HSE06": 0.74, "DD-r²SCAN": 0.93, "r²SCAN": 0.91}, "emitted_light_eV": {"HSE06": 1.25, "DD-r²SCAN": 1.44, "HISS": 0.63, "r²SCAN": 1.31}, "its_width_at_0_K_eV": {"HSE06": 0.65, "DD-r²SCAN": 0.66, "r²SCAN": 0.56}, "absorbed_light_that_frees_the_carrier_eV": {"HSE06": 2.75, "DD-r²SCAN": 2.99, "HISS": 3.27}, "direct_multiphonon_cross_section_at_300_K_cm²": {"HSE06": 7.2e-21, "DD-r²SCAN": 1.5e-21, "r²SCAN": 1.3e-21}, "its_range_among_the_hybrids_in_decades": 0.7, "in_HSE06": {"coupling_eV_per_u½Å": 0.025, "coupling_taken_at": "O_i(-1)", "Sommerfeld_factor_at_300_K": 0.014, "coefficient_at_300_K_cm³_per_s": 1.4e-13, "cross_section_cm²": {"150 K": 6.8e-22, "450 K": 3.8e-20}, "its_activation_energy_near_300_K_eV": 0.1}}, "hole_capture": {"reaction": "O_i(-2) + h⁺ → O_i(-1)", "centre": "attractive", "energy_released_eV": {"HSE06": 0.9, "DD-r²SCAN": 1.03, "HISS": 1.14, "r²SCAN": 0.62}, "barrier_rests_on_an_extended_curve_in": "HSE06, DD-r²SCAN and r²SCAN", "barrier_on_the_curves_eV": {"HSE06": 0.07, "HISS": "not found, as the level stops moving", "r²SCAN": 0.02}, "Marcus's_barrier_eV": {"HSE06": 0.01, "DD-r²SCAN": 0.02, "r²SCAN": 0.0}, "emitted_light_eV": {"HSE06": 0.39, "DD-r²SCAN": 0.51, "HISS": 0.41}, "its_width_at_0_K_eV": {"HISS": 0.28}, "absorbed_light_that_frees_the_carrier_eV": {"HSE06": 1.89, "DD-r²SCAN": 2.06, "HISS": 3.06, "r²SCAN": 1.3}, "doubts_on_the_cross_section": "A value over 2.6e-14 cm² passes what s-wave scattering allows at 300 K, so it only shows that the capture is very fast.", "direct_multiphonon_cross_section_at_300_K_cm²": {"HSE06": 3.2e-13, "DD-r²SCAN": 1.3e-13, "r²SCAN": 5.3e-13}, "its_range_among_the_hybrids_in_decades": 0.4, "in_HSE06": {"coupling_eV_per_u½Å": 0.072, "coupling_taken_at": "O_i(-1)", "Sommerfeld_factor_at_300_K": 27.0, "coefficient_at_300_K_cm³_per_s": 2.9e-06, "cross_section_cm²": {"150 K": 5.7e-13, "450 K": 2.4e-13}, "its_activation_energy_near_300_K_eV": -0.02}}, "agreement_between_methods": {"the_level_lies": {"in the gap's lower half": "HSE06, DD-r²SCAN, HISS and r²SCAN"}, "the_lower_barrier_on_the_curves_is": {"the hole's": "HSE06, DD-r²SCAN and r²SCAN"}, "the_electron's_capture_is": {"inverted": "HSE06, DD-r²SCAN, HISS and r²SCAN"}, "the_hole's_capture_is": {"inverted": "HSE06, DD-r²SCAN, HISS and r²SCAN"}, "range_of_λ_among_the_hybrids_as_percent_of_its_mean": 60}, "atoms_in_HSE06": {"orbital_that_takes_the_carrier": "By Löwdin's projections at x = 0.5 and one k-point, which can make like atoms differ, it has 31% on C1 (mostly p), 21% on O1 (mostly p) and 10% on C6 (mostly p), and 5% on the half of the atoms that is furthest from the defect.", "bonds_and_near_distances_that_change_most_Å_from_-1_to_-2": ["O1–C1 2.09 → 2.31", "Si4–O1 1.941 → 1.789", "Si3–O1 1.940 → 1.788", "Si1–C1 2.044 → 1.947", "Si2–C1 2.022 → 1.948", "Si2–C8 1.918 → 1.973", "Si1–C7 1.923 → 1.978"], "columns": "atom | place at x = 0, in Å from the defect's middle | move to x = 1, in Å | moments at x = 0 and 1, in μB | Bader charges likewise", "nearest_atoms": ["O1 | 0.00 0.00 0.00 | 0.15 -0.09 -0.12 | 0.25 0.00 | -1.60 -1.80", "Si1 | 0.22 -0.13 1.72 | -0.07 0.04 -0.07 | 0.04 0.00 | 2.88 2.89", "Si2 | -1.34 0.78 -0.83 | 0.04 -0.03 0.09 | 0.03 0.00 | 2.90 2.90", "Si3 | 1.61 0.80 -0.72 | 0.00 -0.05 -0.01 | 0.01 0.00 | 2.88 2.90", "Si4 | 0.12 -1.80 -0.72 | 0.04 0.03 -0.01 | 0.01 0.00 | 2.88 2.90", "C1 | -1.49 0.86 1.19 | 0.00 0.00 0.01 | 0.33 0.00 | -2.39 -2.83", "C2 | 0.17 -1.99 1.20 | -0.02 0.00 0.00 | 0.00 0.00 | -2.83 -2.83", "C3 | 1.81 0.84 1.20 | -0.01 0.01 0.00 | 0.00 0.00 | -2.83 -2.83", "C4 | 0.15 1.79 -1.50 | 0.01 0.00 0.01 | 0.00 0.00 | -2.83 -2.83", "C5 | -1.47 -1.02 -1.50 | 0.00 -0.01 0.01 | 0.00 0.00 | -2.83 -2.82", "C6 | 1.71 -0.99 -1.42 | 0.07 -0.04 -0.06 | 0.05 0.00 | -2.78 -2.83", "C7 | 0.17 -0.09 3.65 | -0.01 0.00 -0.02 | 0.01 0.00 | -2.85 -2.85", "C8 | -2.93 1.69 -1.41 | 0.02 -0.01 0.02 | 0.01 0.00 | -2.85 -2.84"]}, "curves_in_HSE06": {"columns": "x | Q in u½Å | the cell's energy in eV above its own minimum, of O_i(-1) | of O_i(-2). Brackets mark a point that the curve leaves out, as one charge's electrons are changing their state there or before it, and a dash one that wasn't obtained.", "points": ["-2.08 | -3.00 | 2.100 | –", "-1.46 | -2.11 | 1.366 | (4.467)", "-0.97 | -1.40 | 0.610 | 3.254", "-0.51 | -0.74 | 0.163 | 2.005", "0.00 | 0.00 | 0.000 | 0.904", "0.25 | 0.36 | 0.034 | 0.514", "0.50 | 0.72 | 0.129 | 0.231", "0.75 | 1.09 | 0.267 | 0.058", "1.00 | 1.45 | (0.421) | 0.000", "1.39 | 2.01 | (0.575) | 0.145", "1.79 | 2.59 | – | 0.609", "2.18 | 3.16 | – | 1.411", "2.59 | 3.75 | – | 2.615"]}, "host_crystal": {"primitive_cell_Å": ["3.0779 0.0000 0.0000", "-1.5390 2.6655 0.0000", "0.0000 0.0000 10.0772"], "supercell_matrix": [[0, 4, 0], [2, -1, -1], [-5, -2, 0]], "nearest_image_Å": 12.3, "means_over_directions_in_r²SCAN": {"optical_permittivity": 6.64, "static_permittivity": 10.0, "mean_longitudinal_optical_phonon_meV": 121}, "masses_of_one_band_and_valley_in_HSE06": {"electron": {"density_of_states": 0.35, "harmonic_mean": 0.34}, "hole": {"density_of_states": 1.6, "harmonic_mean": 0.68}}}, "notes_on_the_results": {"notes_with_values_in_HSE06_unless_they_name_another_method": ["This O_i(-1) lies 0.73 eV above the lowest that was found at that charge, and so is metastable. The level between the two charges' lowest states is at 1.63 eV from the valence band's edge.", "O_i(-1) is never the lowest charge (a negative U), by at least 0.86 eV: 0 and -2 are equal at 2.49 eV from the valence band's edge.", "In HSE06 and DD-r²SCAN the carrier changes its orbital on the defect between the minima. The curves keep to one orbital, so barriers beyond that change are less sure.", "In HISS an atom ended over 0.25 Å from its start, so the values are for another structure than HSE06's.", "In HISS the level stops moving along the line before it reaches the valence band. An excited state, which an extended curve may follow, or other motions could still take it there, so this doesn't show that holes are captured slowly.", "In HISS the carrier moves to other atoms on the way to the valence band, and the curves follow it. Its first orbital might still reach the band."]}, "run_times": ["HSE06 relaxation and search for lower electronic states in our DFT code, 4 runs (161 atoms): 25 to 52 s each on one H100.", "HSE06 in our DFT code: both charges' relaxations, the points of both curves, and the searches for lower electronic states (161 atoms): 221 s on one H100.", "HSE06 relaxation of the perfect supercell, and band edges in the primitive cell, in our DFT code (160 atoms): 17 s on one H200.", "HSE06 electron–phonon couplings with the band edges in our DFT code (161 atoms): 103 s on one H100.", "DD-r²SCAN in our DFT code: both charges' relaxations, the points of both curves, and the searches for lower electronic states (161 atoms): 317 s on one H100.", "DD-r²SCAN relaxation of the perfect supercell, and band edges in the primitive cell, in our DFT code (160 atoms): 22 s on one H200.", "HISS in our DFT code: both charges' relaxations, the points of both curves, and the searches for lower electronic states (161 atoms): 288 s on one H100.", "HISS relaxation of the perfect supercell, and band edges in the primitive cell, in our DFT code (160 atoms): 24 s on one H200.", "r²SCAN in our DFT code: both charges' relaxations, the points of both curves, and the searches for lower electronic states (161 atoms): 1,866 s on 32 vCPUs (AMD EPYC 9755).", "r²SCAN relaxation of the perfect supercell, and band edges in the primitive cell, in our DFT code (160 atoms): 27 s on 32 vCPUs (AMD EPYC)."]}